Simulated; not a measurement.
{"formula": "NaIn2NpCl6", "space_group": "C2/m", "property": "relaxed structure and formation energy", "method": {"name": "r²SCAN+rVV10", "program": "dft", "known_error": "On compounds of Pa to Cm in our tests, with or without rVV10, it missed over 50 measured formation enthalpies by 0.07 to 0.08 eV per atom and 147 volumes by 2.2% on average."}, "notes": ["A learned potential took the relaxation's first steps, and DFT finished it. No distortion of lower symmetry was looked for, except any that an order of spins or orbitals brings, so the crystal may be unstable against one.", "The values with spin–orbit coupling rest on a further run, with no atom moved and the spins started along c. All the others leave it out. With Pa to Cm we haven't tested the coupling's effect on the formation energy against measurement, and it can differ much between functionals and between programs.", "The hull is built from a list of measured and predicted phases of these elements, in the same method. Most of those were relaxed by a learned potential and then loosely by DFT, which in a few left the potential's cell as it was.", "In our tests the cohesive energies of Th to Cm missed by up to 1 eV per atom.", "A label such as Cl1 counts that element's sites, in the structure's order.", "The formation energy is relative to bcc Na, fcc In, α-Np and Cl₂ molecules.", "Our list of phases has no other structure of this formula, so none was compared.", "A partly filled 5f shell has several states in r²SCAN, and a calculation can end in one that is up to 0.1 eV per atom above the lowest, with another gap and another ranking of the magnetic orders.", "The moments on neptunium are the spins alone, without the orbital moment, which opposes the spin and is usually as large or larger. The real moments on neptunium, and their order, may be quite different, or they may vanish.", "Neptunium has no stable isotope, so this crystal is radioactive.", "With spin–orbit coupling a gap in r²SCAN+rVV10 is usually too narrow, so it needn't be nearer the real one than the gap without.", "r²SCAN+rVV10 can choose the wrong magnetic order, or give one to a crystal that really has none."], "caution": "Some of these results are doubtful; see the notes after them.", "values": {"formation_energy_eV_per_atom": -1.781, "energy_above_hull_meV_per_atom": 66, "cohesive_energy_eV_per_atom": 3.7, "band_gap_eV": 1.71, "gap_is_direct": false, "least_direct_gap_eV": 1.76, "density_g_per_cm3": 3.97, "volume_Å3_per_atom": 29.37, "magnetic_order": "ferromagnetic", "kind_of_order_is_decided_in_this_method": false, "net_moment_μB_per_formula_unit": 4.0, "formation_energy_with_spin_orbit_eV_per_atom": -1.756, "band_gap_with_spin_orbit_eV": 1.37, "dimensions_of_bonding": 3, "is_polar": false, "nearest_neighbours_Å": {"Na–Cl": 2.71, "Np–Cl": 2.72, "In–Cl": 3.15}, "neighbours": {"Na": "6 Cl (2 at 2.71 and 4 at 2.75 Å) [NaCl₆ octahedron, angles 83 to 97°]", "In": "5 Cl (2 at 3.15, 2 at 3.20 and 1 at 3.24 Å) [2 more Cl at 3.83 Å]", "Np": "6 Cl (2 at 2.72 and 4 at 2.74 Å) [NpCl₆ octahedron]", "Cl1": "1 Na at 2.71 Å, 1 Np at 2.72 Å and 1 In at 3.24 Å", "Cl2": "1 Np at 2.74 Å, 1 Na at 2.75 Å and 2 In at 3.15 and 3.20 Å"}, "lowest_mixture_of_other_formulas": [{"formula": "NpCl3", "space_group": "P6_3/m", "share_of_atoms": 0.4, "formation_energy_eV_per_atom": -2.533, "structure_is_from": "the Materials Project"}, {"formula": "In7Cl9", "space_group": "Pa-3", "share_of_atoms": 0.356, "formation_energy_eV_per_atom": -1.137, "structure_is_from": "the Materials Project"}, {"formula": "NaCl", "space_group": "Fm-3m", "share_of_atoms": 0.2, "formation_energy_eV_per_atom": -2.147, "structure_is_from": "the Materials Project"}, {"formula": "In", "share_of_atoms": 0.044}], "energy_above_that_mixture_meV_per_atom": 66}, "structure": {"cell": {"a": 12.882, "b": 7.393, "c": 7.662, "beta": 126.4}, "sites": [["Na", "2a", 0, 0, 0], ["In", "4i", 0.2532, 0, 0.7806], ["Np", "2d", 0, 0.5, 0.5], ["Cl", "4i", 0.2496, 0, 0.3545], ["Cl", "8j", 0.063, 0.245, 0.8073]], "relaxed_in": "r²SCAN+rVV10", "before_relaxation": {"source": "a calculated one from the Alexandria database", "space_group": "C2/m", "cell": {"a": 13.129, "b": 7.575, "c": 7.72, "beta": 125.5}, "sites": [["Na", "2a", 0, 0, 0], ["In", "4i", 0.2557, 0, 0.7899], ["Np", "2d", 0, 0.5, 0.5], ["Cl", "4i", 0.2562, 0, 0.3589], ["Cl", "8j", 0.0637, 0.253, 0.808]]}}, "notes_on_the_results": {"notes": ["Through its 6 Cl, Na shares edges with 2 In, and corners with 6 In and 6 Np. Through its 5 Cl, In shares edges with 1 Na, 2 In and 1 Np, and corners with 3 Na and 3 Np. Through its 6 Cl, Np shares edges with 2 In, and corners with 6 Na and 6 In.", "The magnetic order is undecided, since the lowest states are too close to rank with confidence.", "The magnetic order is in doubt, since the runs that ranked the orders may have filled the orbitals differently.", "The band gap is indirect, from Γ to the zone-boundary point k = (1, 0, 0). Both edges of the gap belong to the majority spin. The least direct gap within one spin lies at the zone-boundary point k = (1, 0, 0). r²SCAN puts the filled 5f levels of neptunium too high and the empty ones too low, so the real gap may be much wider than r²SCAN's, as it was by 1.5 to 2 eV in our tests of three dioxides. Here k is in the reciprocal axes of the conventional cell."]}, "run_times": {"relaxation_and_ground_state": ["The learned potential PET-OMat, first guess at the structure, which DFT may not use (10 atoms): 11 s on 4 vCPUs (AMD EPYC).", "r²SCAN+rVV10 single point, 8 runs (10 atoms, spin-polarised): from 52 s (3×3×3 k-mesh, light settings) to 2.1 min (3×3×3 k-mesh) on 4 vCPUs (Intel Xeon), summing to 9.7 min.", "r²SCAN+rVV10 single point, 7 runs (spin-polarised): from 11 s (20 atoms, 15 k-points, light settings) to 2.8 min (20 atoms, 72 k-points) on 16 vCPUs, summing to 5.9 min.", "r²SCAN+rVV10 relaxation, 5 runs (spin-polarised): from 50 s (10 atoms, 5×5×5 k-mesh, 2 steps) to 4.6 min (20 atoms, 18 k-points, 2 steps) on 16 vCPUs, summing to 12 min.", "r²SCAN+rVV10 relaxation (20 atoms, 72 k-points, spin-polarised, 2 steps): 3.7 min on 32 vCPUs (Intel Xeon).", "r²SCAN+rVV10 single point with band energies, 2 runs (10 atoms, 5×5×5 k-mesh, spin-polarised): 93 s (bands at 79 k-points) and 1.8 min (bands at 25 k-points) on 16 vCPUs (Intel Xeon).", "r²SCAN+rVV10 single point with band energies (10 atoms, 3×3×3 k-mesh, bands at 14 k-points, spin-polarised): 1.7 min on 4 vCPUs (Intel Xeon).", "r²SCAN+rVV10+SOC single point with band energies, 2 runs (10 atoms, 3×3×3 k-mesh): 5.5 min (bands at 14 k-points) and 9.8 min (with a search for the band edges over many further k-points) on 16 vCPUs (Intel Xeon).", "Together these used 13 vCPU-hours."]}}